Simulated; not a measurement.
{"property": "formation energy and charge levels of a defect in a 2D semiconductor or insulator", "host": "monolayer SnS₂ (1T)", "formula": "SnS2", "defect": "Cu on a site of S", "symbol": "Cu_S", "series": ["Atoms on a site of S, in monolayer SnS₂, with what is put in changing", "Monolayers with Cu on the site of an anion, with the host changing"], "method": "Plane-wave PAW DFT in our DFT code, on a free-standing monolayer that repeats only in its plane, with no symmetry and no vibrations. r²SCAN+rVV10 made 82 rough relaxations in a cell of 36 sites at one k-point, from different sites, remade bonds, random moves and net spins, and from the lowest neutral shapes among 120 relaxations in a learned potential. The search had no starts from the learned potential PET-MAD. In 3,051 other cases its starts gave a neutral form over 0.1 eV (4% of a typical gap) below the other first starts' in 1.0%, and such a form of another defect in 2.4%. That test covered only neutral states. r²SCAN+rVV10 relaxed the lowest few at each charge in the main cell of 108 sites at Γ, and HSE06, which has no dispersion here, relaxed the lowest few of those, and each charge's shape at the next. r²SCAN+rVV10 also tried HSE06's lowest. rev-vdW-DF2 relaxed only r²SCAN+rVV10's lowest, or failing that HSE06's. Each of these three functionals has its own lattice, which is held. Forces were brought under 0.025 eV/Å. The charges from −2 to +2 were tried. The screened hybrid is a single point on HSE06's structure. It is r²SCAN with a share of exact exchange that follows the sheet's calculated screening, from 13% at short range to 100% at long range. Spin–orbit coupling is only in the values that name it, which are single points with any moment along the normal. Each listed charge's lowest state in the main cell was tested by our DFT code's search for lower electronic states. A charged cell is corrected to a lone defect by our own form of the dielectric-slab correction (after Komsa and others, Phys. Rev. X 4, 031044), with r²SCAN+rVV10's static polarisabilities and the far atoms' potentials.", "lab_check_and_known_error": "This kind missed its lab check for levels, sites and ionisation energies, and passed it for the type of doping. The levels were measured by tunnelling in Mo and W dichalcogenides on substrates, while these sheets are free, and are themselves uncertain by 0.1 to 0.35 eV. With spin–orbit shifts added, HSE06's one-electron levels missed 21 measured depths by 0.30 eV on average (14% of the gap, against a mark of 10%), mostly by being shallower, and ordered 87% of clearly different pairs rightly. Its charge transition levels missed 12 by 0.29 eV (15%), the screened hybrid's by 0.27 (14%), and both ordered only 55% rightly. HSE06 had the measured type of doping in 24 of 26 cases, and the site, shape or spin in 10 of 14, some of them measured on thicker crystals, and two hosts' ionisation energies missed by 3% on average. Before doubtful measurements were set aside those were 25 of 29, 10 of 15 and, for three hosts, 6%. No formation energy was checked against a measurement. In r²SCAN+rVV10, and mostly in Mo and W dichalcogenides, a cell about twice as large moved formation energies and levels by 0.02 eV on average (under 1% of the mean energy or gap), though a shallow carrier's can move by 0.2. In that functional VASP repeated 49 formation energies to 0.02 eV on average (0.7% of their mean size), and 99 levels to under 0.01 eV (0.3% of the gap). In 59 cases from across this kind, a search with three times the starts found an HSE06 state that was over 0.1 eV lower (4% of a typical gap) at 10 of 195 charges, by up to 0.85 eV, though at none in a Mo or W dichalcogenide.", "definitions": "A defect counts as named while its guests stay near their sites and no other atom leaves its own by most of a bond. Other defects of the same atoms, such as swaps, weren't searched in full. Charge transition levels are thermodynamic, between the lowest shapes and spins found at each charge, and include the weakly screened energy of charging a sheet in vacuum. Of the band gaps, only the screened hybrid's and G₀W₀'s have that energy too, so a level just beyond another method's edge (a negative depth) can be inside a free sheet's gap. The screened hybrid's depths can be a few tenths of an eV too large, as its gap is mostly wider than G₀W₀'s and lacks spin–orbit coupling. A substrate or a dielectric would narrow the gap, and make donors and acceptors shallower. A carrier spreads over the cell if its mean weight on the outer half of the atoms is over 60% of that on all. A charge that is only such a carrier isn't counted, and a method that doesn't hold a charge has no value for its levels. A defect that is positive at mid-gap acts as a donor, and one that is negative as an acceptor, while a neutral one may still be a deep trap. There two charges are given where a level lies within 0.1 eV, and a neutral defect's spread carrier counts as given up. The screening length is 2π times the in-plane polarisability. One-electron levels are Kohn–Sham eigenvalues above that method's valence band, aligned by the far atoms with no charge correction. They're among the ten bands on either side of the last filled one, less those that spread over the cell. Without spin or spin–orbit coupling each holds two electrons. HSE06's solid reservoirs have r²SCAN+rVV10's cells, which are scaled to its own minimum unless they hold layers, chains or molecules. In a limit that is rich in one of the host's elements, the monolayer sets the other's, and no further compound is considered. A method in which the monolayer is unstable against its elements has no such limits. Heights count from the bent sheet, and nearest atoms are in Å from the defect's middle, with z along the normal. Moments are Hirshfeld's. A small v is a vacancy.", "notes": ["In HSE06 and r²SCAN+rVV10 neutral Cu_S is metastable, since the same atoms are lower as another defect, which is described at the end. No barrier between them was calculated, and no other neutral value is of that form.", "Cu_S(+1) is counted, in r²SCAN+rVV10 and the runs that start from it, with another shape. There: One Cu lies on a site of S, with 3 Sn at 2.67 Å.", "At the charge +2 the atoms ended in HSE06 as another defect than when neutral, or didn't settle, so the levels and the stable charges leave it out."], "host_values": {"lattice_constants_Å": {"HSE06": [3.66], "r²SCAN+rVV10": [3.655], "rev-vdW-DF2": [3.683]}, "bonds_in_HSE06_Å": {"Sn–S": [2.56]}, "band_gap_eV": {"HSE06": 2.52, "screened hybrid": 3.58, "r²SCAN+rVV10": 1.95, "rev-vdW-DF2": 1.48, "r²SCAN+rVV10 with spin–orbit coupling": 1.96, "G₀W₀ from r²SCAN, on HSE06's structure": 3.38}, "valence_band_from_the_vacuum_eV": {"HSE06": -7.44, "screened hybrid": -8.03, "r²SCAN+rVV10": -7.11, "rev-vdW-DF2": -6.95, "r²SCAN+rVV10 with spin–orbit coupling": -7.11}, "static_screening_length_in_r²SCAN+rVV10_Å": 46.2, "carriers_trapped_by_the_perfect_sheet": {"about": "In the same cells and methods, the sheet with no defect was searched for a pair of holes or of electrons that traps itself, from joined atoms and broken bonds, and in HSE06 for a single carrier, from a few distortions. A positive depth means that they are lower trapped than in the band, and a negative one that the state is metastable. No barrier to trapping was calculated, and none of this was checked against a measurement.", "states": [{"carriers": "two holes", "structure_in_HSE06": "Of the host's atoms, these have drawn together: S–S from 3.66 to 2.11 Å. Of the host's atoms, these have drawn apart: S–Sn from 2.56 to 3.73 Å and S–Sn from 2.56 to 3.74 Å. The sheet bends by 0.2 Å across the cell.", "transition": "(+2/0)", "above_the_valence_band_eV": {"HSE06": 0.08, "screened hybrid": 0.51, "r²SCAN+rVV10": -0.37}}]}, "formation_energy_eV_per_formula_unit": {"HSE06": -1.36, "r²SCAN+rVV10": -1.38, "rev-vdW-DF2": -1.11}}, "formation_energy_when_neutral_eV": {"caution": "Some of these results are doubtful; see the notes after them.", "from fcc Cu and α-S": {"HSE06": 2.94, "r²SCAN+rVV10": 3.34, "rev-vdW-DF2": 2.69}, "on the two limits": "They are lower bounds, since a guest's own compounds with the host's elements may form first, which can raise them by several eV.", "Sn-rich, with Cu from fcc Cu": {"HSE06": 2.26, "r²SCAN+rVV10": 2.65, "rev-vdW-DF2": 2.13}, "S-rich, with Cu from fcc Cu": {"HSE06": 2.94, "r²SCAN+rVV10": 3.34, "rev-vdW-DF2": 2.69}, "notes_on_the_results": {"caution": ["At the charge 0 the same atoms were 1.1 eV lower as another defect, in HSE06, which isn't counted."]}}, "charge_with_the_Fermi_level_at_mid_gap": {"HSE06": "+1", "screened hybrid": "+1", "r²SCAN+rVV10": "+1", "rev-vdW-DF2": "+1"}, "charges_stable_within_the_gap": {"HSE06": [1, 0, -1], "screened hybrid": [1, 0, -1]}, "charge_transition_levels": [{"transition": "(+1/0)", "caution": "Some of these results are doubtful; see the notes after them.", "from_the_vacuum_eV": {"HSE06": -5.68, "screened hybrid": -5.78, "r²SCAN+rVV10": -5.77, "rev-vdW-DF2": -5.93, "r²SCAN+rVV10 with spin–orbit coupling": -5.77}, "above_the_valence_band_eV": {"HSE06": 1.77, "screened hybrid": 2.24, "r²SCAN+rVV10": 1.34, "rev-vdW-DF2": 1.01, "r²SCAN+rVV10 with spin–orbit coupling": 1.34}, "below_the_conduction_band_eV": {"HSE06": 0.76, "screened hybrid": 1.34, "r²SCAN+rVV10": 0.61, "rev-vdW-DF2": 0.47, "r²SCAN+rVV10 with spin–orbit coupling": 0.62}, "notes_on_the_results": {"caution": ["At the charge +1, r²SCAN+rVV10 has another shape or spin than HSE06, and rev-vdW-DF2 starts from that. At the charge 0 the same atoms were 1.1 eV lower as another defect, in HSE06, which isn't counted."]}}, {"transition": "(0/-1)", "caution": "Some of these results are doubtful; see the notes after them.", "from_the_vacuum_eV": {"HSE06": -5.17, "screened hybrid": -5.18, "r²SCAN+rVV10": -5.15, "rev-vdW-DF2": -5.37, "r²SCAN+rVV10 with spin–orbit coupling": -5.14}, "above_the_valence_band_eV": {"HSE06": 2.27, "screened hybrid": 2.84, "r²SCAN+rVV10": 1.97, "rev-vdW-DF2": 1.58, "r²SCAN+rVV10 with spin–orbit coupling": 1.97}, "below_the_conduction_band_eV": {"HSE06": 0.25, "screened hybrid": 0.74, "r²SCAN+rVV10": -0.01, "rev-vdW-DF2": -0.09, "r²SCAN+rVV10 with spin–orbit coupling": -0.01}, "notes_on_the_results": {"caution": ["At the charge 0 the same atoms were 1.1 eV lower as another defect, in HSE06, which isn't counted."]}}, {"transition": "(-1/-2)", "caution": "Some of these results are doubtful; see the notes after them.", "from_the_vacuum_eV": {"HSE06": -4.22, "screened hybrid": -4.26, "r²SCAN+rVV10": -4.28, "rev-vdW-DF2": -4.56, "r²SCAN+rVV10 with spin–orbit coupling": -4.28}, "above_the_valence_band_eV": {"HSE06": 3.23, "screened hybrid": 3.77, "r²SCAN+rVV10": 2.83, "rev-vdW-DF2": 2.39, "r²SCAN+rVV10 with spin–orbit coupling": 2.83}, "below_the_conduction_band_eV": {"HSE06": -0.7, "screened hybrid": -0.18, "r²SCAN+rVV10": -0.88, "rev-vdW-DF2": -0.9, "r²SCAN+rVV10 with spin–orbit coupling": -0.88}, "notes_on_the_results": {"caution": ["At the charge -2 the same atoms were 0.5 eV lower as another defect, in r²SCAN+rVV10's rough search, which isn't counted."]}}], "agreement_of_the_methods": "HSE06, r²SCAN+rVV10 and rev-vdW-DF2 agree on the sign of the formation energy from the elements, and span 0.65 eV, or 19% of the largest. HSE06, screened hybrid, r²SCAN+rVV10 and rev-vdW-DF2 agree on its charge at mid-gap. From the vacuum, the 4 functionals' (+1/0) levels span 0.25 eV, or 10% of HSE06's gap. From the vacuum, the 4 functionals' (0/-1) levels span 0.22 eV, or 9% of HSE06's gap. From the vacuum, the 4 functionals' (-1/-2) levels span 0.34 eV, or 13% of HSE06's gap.", "states": [{"charge": 1, "method": "HSE06", "net_spin_μB": 0, "structure": "One Cu lies 0.14 Å outwards and 0.64 Å sideways from a site of S, with 1 S at 2.32 Å and 3 Sn at 2.65, 2.71 and 3.11 Å. Of the host's atoms, these have drawn apart: S–Sn from 2.56 to 3.39 Å. The sheet bends by 0.3 Å across the cell.", "Bader_charges_e": ["Cu +0.21"], "one_electron_levels_in_the_gap_eV": {"HSE06": ["0.45: filled, 66% on S, 17% on Cu, 17% on Sn"], "r²SCAN+rVV10 with spin–orbit coupling": ["0.07 (×2): filled", "1.83 (×4): empty"]}, "charge_correction_eV": 0.62, "nearest_atoms": ["Cu 0.00 0.00 1.46", "Sn -0.35 -2.42 0.44", "S 1.14 2.02 1.33", "Sn 1.68 0.51 -0.61", "Sn -2.39 0.52 -0.47", "S -2.26 2.43 1.22", "S 3.32 -0.47 1.21", "S -0.41 1.51 -1.73", "S -3.97 -0.47 1.30", "S -2.18 -1.69 -1.49", "S -2.29 -3.66 1.63", "S 1.65 -3.66 1.58", "S 1.50 -1.69 -1.58", "Sn -0.40 3.53 -0.08"], "next_states_found": [{"higher_by_eV": {"HSE06": 0.12}, "net_spin_μB": 0, "structure": "One Cu lies 0.15 Å outwards from a site of S, with 3 Sn at 2.74 Å."}]}, {"charge": 0, "method": "HSE06", "net_spin_μB": 1, "structure": "One Cu lies 0.65 Å sideways from a site of S, with 1 S at 2.34 Å and 3 Sn at 2.68, 2.70 and 2.72 Å. Of the host's atoms, these have drawn apart: S–Sn from 2.56 to 3.32 Å. The sheet bends by 0.3 Å across the cell.", "largest_moments_μB": ["Sn 0.19", "S 0.12", "S 0.11", "S 0.09", "Cu 0.09", "Sn 0.08", "S 0.07"], "Bader_charges_e": ["Cu +0.17"], "one_electron_levels_in_the_gap_eV": {"HSE06": ["0.44: up, filled, 68% on S, 16% on Sn, 15% on Cu", "1.63: up, filled, 59% on S, 31% on Sn, 10% on Cu", "0.11: down, filled, 92% on S, 8% on Sn", "0.59: down, filled, 65% on S, 17% on Cu, 17% on Sn", "2.32: down, empty, 60% on S, 33% on Sn, 8% on Cu"], "r²SCAN+rVV10 with spin–orbit coupling": ["0.08: filled", "0.28: filled", "0.37: filled", "1.48: filled", "1.78: empty"]}, "nearest_atoms": ["Cu 0.00 0.00 1.37", "Sn -0.34 -2.48 0.34", "S 1.21 2.00 1.30", "Sn -2.21 0.41 -0.10", "Sn 1.66 0.54 -0.71", "S 3.34 -0.51 1.15", "S -2.22 2.64 1.43", "S -0.36 1.58 -1.76", "S -2.22 -1.75 -1.44", "S -2.24 -3.74 1.64", "S 1.70 -3.71 1.52", "S -4.04 -0.58 1.49", "S 1.55 -1.69 -1.66", "Sn -0.38 3.51 -0.05"]}, {"charge": -1, "method": "HSE06", "net_spin_μB": 0, "structure": "One Cu lies 0.79 Å sideways from a site of S, with 1 S at 2.35 Å and 3 Sn at 2.60, 2.69 and 2.78 Å. Of the host's atoms, these have drawn apart: S–Sn from 2.56 to 3.02 Å. The sheet bends by 0.3 Å across the cell.", "Bader_charges_e": ["Cu +0.20"], "one_electron_levels_in_the_gap_eV": {"HSE06": ["0.11 (×2): filled, 92% on S, 8% on Sn", "0.19: filled, 91% on S, 8% on Sn", "0.55: filled, 70% on S, 16% on Sn, 14% on Cu", "1.61: filled, 60% on S, 31% on Sn, 10% on Cu"], "r²SCAN+rVV10 with spin–orbit coupling": ["0.10 (×4): filled", "0.19 (×2): filled", "0.42 (×2): filled", "1.53 (×2): filled"]}, "charge_correction_eV": 0.57, "nearest_atoms": ["Cu 0.00 0.00 1.31", "Sn -0.46 -2.57 0.36", "S 1.20 2.02 1.18", "Sn -2.30 0.30 0.14", "Sn 1.50 0.48 -0.86", "S 3.19 -0.60 1.12", "S -0.45 1.58 -1.87", "S -2.31 2.77 1.50", "S -2.39 -1.84 -1.36", "S -2.38 -3.86 1.69", "Sn -0.52 3.44 -0.13", "S 1.66 -3.85 1.52", "S -4.25 -0.70 1.62", "S 1.48 -1.77 -1.75"]}, {"charge": -2, "method": "HSE06", "net_spin_μB": 1, "structure": "One Cu lies 0.10 Å inwards and 0.65 Å sideways from a site of S, with 1 S at 2.27 Å and 3 Sn at 2.60, 2.66 and 2.79 Å. Of the host's atoms, these have drawn apart: S–Sn from 2.56 to 3.04 Å, S–Sn from 2.56 to 3.07 Å and S–Sn from 2.56 to 3.24 Å. The sheet bends by 0.3 Å across the cell.", "largest_moments_μB": ["Sn 0.26", "S 0.14", "S 0.12", "S 0.11", "S 0.10"], "Bader_charges_e": ["Cu +0.18"], "one_electron_levels_in_the_gap_eV": {"HSE06": ["0.19: up, filled, 91% on S, 8% on Sn", "0.24: up, filled, 91% on S, 7% on Sn", "0.55: up, filled, 70% on S, 16% on Sn, 14% on Cu", "1.60: up, filled, 60% on S, 30% on Sn, 10% on Cu", "1.82: up, filled, 64% on S, 33% on Sn", "0.13: down, filled, 92% on S, 8% on Sn", "0.20: down, filled, 91% on S, 8% on Sn", "0.25: down, filled, 91% on S, 7% on Sn", "0.57: down, filled, 70% on S, 16% on Sn, 14% on Cu", "1.62: down, filled, 59% on S, 30% on Sn, 11% on Cu"], "r²SCAN+rVV10 with spin–orbit coupling": ["0.13 (×3): filled", "0.15: filled", "0.21 (×2): filled", "0.45 (×2): filled", "1.57 (×2): filled", "1.69: filled"]}, "charge_correction_eV": 2.31, "nearest_atoms": ["Cu 0.00 0.00 1.20", "Sn 0.40 -2.49 0.34", "S -1.17 1.94 1.10", "Sn 2.21 0.39 -0.11", "Sn -1.54 0.68 -1.03", "S -3.38 -0.55 1.33", "S 2.22 2.83 1.37", "S -1.56 -1.64 -1.65", "S 0.35 1.78 -2.07", "S 2.30 -1.82 -1.49", "S -1.69 -3.75 1.58", "S 4.12 -0.59 1.47", "S 2.33 -3.77 1.65", "Sn 0.43 3.57 -0.23"], "next_states_found": [{"higher_by_eV": {"HSE06": 0.07}, "net_spin_μB": 1, "structure": "One Cu lies 0.05 Å outwards and 0.20 Å sideways from a site of S, with 3 Sn at 2.56 (×2) and 2.61 Å."}]}], "lowest_neutral_shapes_of_the_search": [{"method": "r²SCAN+rVV10, roughly, in the small cell", "above_the_lowest_eV": 0.0, "net_spin_μB": 1, "structure": "One Cu lies 0.68 Å sideways from a site of S, with 1 S at 2.34 Å and 3 Sn at 2.62 (×2) and 2.69 Å. Of the host's atoms, these have drawn apart: S–Sn from 2.57 to 3.23 Å. The sheet bends by 0.2 Å across the cell."}, {"method": "r²SCAN+rVV10, roughly, in the small cell", "above_the_lowest_eV": 0.05, "net_spin_μB": 1, "structure": "One Cu lies 0.06 Å inwards and 0.75 Å sideways from a site of S, with 1 S at 2.40 Å and 3 Sn at 2.60, 2.64 and 2.74 Å. The sheet bends by 0.2 Å across the cell."}, {"method": "r²SCAN+rVV10, roughly, in the small cell", "above_the_lowest_eV": 0.05, "net_spin_μB": 1, "structure": "One Cu lies 0.35 Å sideways from a site of S, with 3 Sn at 2.60 (×2) and 2.65 Å."}, {"method": "r²SCAN+rVV10, roughly, in the small cell", "above_the_lowest_eV": 0.07, "net_spin_μB": 1, "structure": "One Cu lies 0.09 Å inwards and 0.85 Å sideways from a site of S, with 3 Sn at 2.56 and 2.73 (×2) Å and 2 S at 2.59 and 2.61 Å. The sheet bends by 0.2 Å across the cell."}], "the_same_neutral_atoms_as_another_defect": {"lower_by_eV": {"HSE06": 1.07, "r²SCAN+rVV10": 1.19}, "method": "HSE06", "net_spin_μB": 1, "structure": "One Sn lies 1.14 Å along the normal and 0.46 Å sideways from a site of Sn, with 2 S at 2.53 and 2.56 Å and 1 Cu at 2.71 Å. From it, that site's other neighbours are 3 S at 3.28, 3.35 and 3.82 Å. One Cu lies 1.53 Å along the normal and 0.08 Å sideways from a site of Sn, with 3 S at 2.21 and 2.24 (×2) Å and 1 Sn at 2.71 Å. A site of S is empty, and around it Sn–Sn is 3.92 Å, against 3.66 Å in the perfect sheet. Those two sites are 2.56 Å apart. The sheet bends by 0.2 Å across the cell."}, "run_times": ["r²SCAN+rVV10 single point in our DFT code (36 atoms): 12 s on 4 vCPUs (AMD EPYC).", "r²SCAN+rVV10 rough relaxations of the search, up to eight in turn, in our DFT code, 16 runs (36 atoms): 53 to 1,558 s each on 4 vCPUs (AMD EPYC 9755).", "relaxations with a learned potential, and not DFT (36 atoms): 3 s on one shared H100.", "r²SCAN+rVV10 single point in our DFT code, 7 runs (108 atoms): 27 to 179 s each on 16 vCPUs (AMD EPYC, AMD EPYC 9755, Intel Xeon 6975P-C, Intel Xeon Platinum 8488C).", "r²SCAN+rVV10 relaxation in our DFT code, 17 runs (108 atoms): 126 to 360 s each on 16 vCPUs (AMD EPYC 9755, Intel Xeon 6975P-C).", "HSE06 single point in our DFT code (108 atoms): 14 s on one H100.", "HSE06 relaxation in our DFT code, 21 runs (108 atoms): 12 to 32 s each on one H100.", "r²SCAN+rVV10 search for a lower electronic state in our DFT code, 9 runs (108 atoms): 229 to 346 s each on 16 vCPUs (AMD EPYC 9755, Intel Xeon 6975P-C, Intel Xeon Platinum 8488C).", "HSE06 search for a lower electronic state in our DFT code, 7 runs (108 atoms): 28 to 41 s each on one H100.", "screened hybrid single point in our DFT code (108 atoms): 26 s on one H200.", "screened hybrid single point with a search for a lower electronic state in our DFT code, 5 runs (108 atoms): 44 to 90 s each on one H100.", "rev-vdW-DF2 single point in our DFT code (108 atoms): 23 s on 16 vCPUs (AMD EPYC).", "rev-vdW-DF2 relaxation with a search for a lower electronic state in our DFT code, 5 runs (108 atoms): 105 to 475 s each on 16 vCPUs (AMD EPYC 9755, Intel Xeon 6975P-C).", "r²SCAN+rVV10 spin–orbit single point in our DFT code (108 atoms): 13 s on one H200.", "r²SCAN+rVV10 spin–orbit single point with a search for a lower electronic state in our DFT code, 5 runs (108 atoms): 16 to 33 s each on one H100."]}